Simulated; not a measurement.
{"title": "Ligand exchange on a hydrogen-ended face, on Si(100)-(2×1), with one H on each dimer atom: Ti(C₅Me₅)(OMe)₃ binds at Si–H and loses OMe as MeOH", "sort": "ligand exchange on a hydrogen-ended face", "process": "Steps of this sort occur in a precursor's half-cycle of atomic layer deposition. These molecules and this surface are one of many combinations that were calculated for comparison, and need not be a working process.", "equation": "Si–H* + Ti(C₅Me₅)(OMe)₃ → Si–Ti(C₅Me₅)(OMe)₂* + MeOH", "notation": "A star marks what is bound to the surface. C₅Me₅ is pentamethylcyclopentadienyl and OMe is methoxo.", "surface": "Si(100)-(2×1), with one H on each dimer atom", "molecules": ["Ti(C₅Me₅)(OMe)₃, trimethoxo(pentamethylcyclopentadienyl)titanium", "MeOH, methanol"], "series": [{"series": "on several surfaces: Ti(C₅Me₅)(OMe)₃ binds at X–H and loses OMe as MeOH", "what_changes": "the surface", "here": "Si(100)-(2×1), with one H on each dimer atom"}, {"series": "on Si(100)-(2×1), with one H on each dimer atom: a precursor of Ti binds at Si–H and loses OMe as MeOH", "what_changes": "the rest of the precursor", "here": "Ti(C₅Me₅)(OMe)₃"}], "method": {"slab": "The slab was cut from the bulk crystal, with 7 atomic layers and an H-capped back. The lowest 2 layers and their H are held. The cell has r²SCAN+rVV10's own lattice constants. This is the flat monohydride, whereas a wafer that was last cleaned in HF is rougher and richer in H. For this record DFT relaxed all but the 32 held atoms of the slab's 80 (Si₅₆H₂₄), in a periodic cell of 10.87 by 10.87 Å at 90° (1.18 nm²) that is 30 Å high. Any DFT that went into making the slab beforehand, as for its lattice constants, was done in our DFT code, another plane-wave PAW code.", "dft": "Plane-wave PAW DFT in VASP 6.6.1, with a cutoff of 500 eV, a 2×2 mesh of k-points shifted from Γ by 0.5 and 0.5 of a step, Gaussian smearing of 0.01 eV and a dipole correction. Each gas is one molecule in a box, at the same cutoff. The PAW datasets are VASP's C_GW_new, H_GW, O_GW_new, Si and Ti_sv_GW, whose projectors are applied in real space on slabs. Structures were converged on r²SCAN+rVV10's own forces, to 0.03 eV/Å unless a doubt says otherwise, by our optimiser, in which a learned potential only chooses the next point. Each energy is then a single point from a fresh start, with its total moment held at a whole number. Where a closed shell on a slab had orbitals that polarise easily, or a narrow gap, a start with opposed moments was tried too, and a triplet if that won, if the gap was narrow or, in r²SCAN+rVV10, if one atom had filled and empty levels close together. A molecule with a small gap was tried at other total moments. Other methods began from r²SCAN+rVV10's moments, and on a slab kept an open shell's total. The lowest state is given, and that search can miss a lower one. The values in HSE06-D3(BJ), rev-vdW-DF2 and RPBE are such single points on r²SCAN+rVV10's structures, and not those methods' own minima or saddles. RPBE has no dispersion term, so can put a state that dispersion binds, as it does a large adsorbed molecule, far too high. Short launches in RPBE start each run, seed its spins, and print the charges of r²SCAN+rVV10's orbitals, which they then hold still. Their energies and forces, of which VASP can warn, aren't used.", "search": "Paths were searched with the potential PET-MAD (PET-MAD-S 1.6, learned from r²SCAN without spin), with D3(BJ) added. From 2 choices of reacting atoms it relaxed 224 poses with the bonds half made, tried to climb from 32 of them to saddles, and drove the bonds from 20 other starts, and found 30 paths, repeats included. A second learned potential made 163 further searches for saddles and relaxed 200 poses of the adsorbed gas. 3 of the lowest paths were then tried in DFT. The record gives one that runs downhill from the gas if there is one, and otherwise the lowest, preferring those without side reactions. Each saddle has a negative curvature in DFT, and was followed down on both sides. A lower path, or another reaction altogether, may exist. Any barrier between the gas and the path's start wasn't searched for in DFT.", "clusters": "A value “on a cluster” is the slab's in HSE06-D3(BJ), plus the named method's less HSE06-D3(BJ)'s on C13H34O3Si4Ti, which is cut from each structure around the reacting atoms, with H on its 8 cut bonds. A gas is its own cluster. Those runs are PySCF's, all-electron and scalar-relativistic (X2C), with density fitting and no counterpoise correction. The functionals are in x2c-TZVPPall with added diffuse functions, and the VV10 and rVV10 terms are evaluated on densities that were converged without them. Whatever the cluster leaves out, such as most of a molecule's binding by dispersion, stays the hybrid's. As a test of the cut, the change from r²SCAN+rVV10 to HSE06-D3(BJ) in the barrier differs by 0.04 eV between cluster and slab, or 3% of that value. In six other cases, ωB97M-V's values on a cluster lay a mean 0.07 eV (6%) from its values on the whole slab in our DFT code, mostly binding more, and 0.19 eV (25%) for one adsorption.", "zero_point_terms": "They are harmonic, from the vibrations of 12 atoms at and around the reacting bonds, with all the others held. Each is for r²SCAN+rVV10's own states, and needn't suit a method whose value is between others. None is given for a value whose free molecule isn't wholly among those atoms. DFT's are from central differences of 0.03 Å, which soften the turning of an X–H, so that a free H₂'s or HF's reads up to about 200i cm⁻¹. "}, "known_errors": ["This sort of step hasn't been checked against measurements. Where 17 of our saddles' energies from the gas were set against experiments, mostly for small molecules on silicon and metals, r²SCAN+rVV10 was off by 0.38 eV on average (70% of their mean size), and too low in 16. On the same structures the error was 0.30 eV (55%) in rev-vdW-DF2, 0.28 eV (51%) in RPBE. These checks, and any counts of repeated searches, are from calculations in our DFT code, another code. On our DFT code's structures for 81 cases, VASP's barriers and energies differed from that code's by a mean 0.016 eV in r²SCAN+rVV10 (1.4% of their mean size), by 0.009 eV or less in HSE06-D3(BJ) and RPBE (under 1%), and by 0.031 eV in rev-vdW-DF2 (3%). In the 38 quickest of 64 cases that were repeated whole, r²SCAN+rVV10's values differed by a median 0.013 eV (1%). But three of those searches ended with another path or site, and had values up to fourfold, or 1.5 eV, apart.", "In 97 random steps of this kind, searched with one potential, a second search with twice the tries found a path more than 0.1 eV lower, or one with no barrier, in 16, where barriers averaged 0.9 eV. Three slower ones hadn't ended, and neither search can find a mechanism that wasn't among its routes.", "In our DFT code, a finer k-mesh moved barriers and reaction energies by under 0.01 eV on average (under 1%), and by 0.17 eV at most.", "Energies are electronic ones, extrapolated to no smearing, with no zero-point, thermal or entropy terms and no spin–orbit coupling. They hold for this slab and coverage, and the slab's size wasn't varied for this case."], "doubts": ["Some of these results are doubtful; see the notes after them."], "reacting_bonds": {"site_and_mechanism": "at a SiH bonded to three Si, with that group's own hydrogen", "bonds_to_form": ["H79–O113", "Ti81–Si55"], "bonds_to_break": ["Si55–H79"], "bonds_free_to_break_or_stay": ["Ti81–O113"]}, "outcome": "One saddle was found on the path. The path's largest rise is from the path's start to the products apart.", "values": [{"quantity": "barrier", "definition": "The energy of the saddle less that of the path's start.", "eV": {"r²SCAN+rVV10": 1.22, "HSE06-D3(BJ)": 1.07, "rev-vdW-DF2": 1.15, "RPBE": 1.32, "ωB97M-V on a cluster": 1.3}, "agreement": "The slab's 3 methods with dispersion span 0.15 eV, or 12% of r²SCAN+rVV10's value.", "zero_point_term_to_add_eV": {"r²SCAN+rVV10": 0.06}}, {"quantity": "saddle's energy from the gas", "definition": "The energy of the saddle less that of the reactants apart. It's negative where the saddle lies below the gas's level.", "eV": {"r²SCAN+rVV10": 0.49, "HSE06-D3(BJ)": 0.21, "rev-vdW-DF2": 0.44, "RPBE": 2.01, "ωB97M-V on a cluster": 0.43}, "agreement": "The slab's 3 methods with dispersion agree on the sign, and span 0.28 eV, or 57% of r²SCAN+rVV10's value. RPBE, without dispersion, has the same sign as r²SCAN+rVV10."}, {"quantity": "reverse barrier", "definition": "The energy of the saddle less that of the path's end.", "eV": {"r²SCAN+rVV10": 0.06, "HSE06-D3(BJ)": 0.04, "rev-vdW-DF2": 0.03, "RPBE": -0.28, "ωB97M-V on a cluster": 0.09}, "agreement": "The slab's 3 methods with dispersion span 0.03 eV. RPBE, without dispersion, has the opposite sign to r²SCAN+rVV10.", "zero_point_term_to_add_eV": {"r²SCAN+rVV10": -0.04}}, {"quantity": "largest rise", "definition": "Each method's own largest rise from one state to a later one, between the reactants and the products, among the states that it calculated. In r²SCAN+rVV10 it's from the path's start to the products apart.", "eV": {"r²SCAN+rVV10": 1.39, "HSE06-D3(BJ)": 1.1, "rev-vdW-DF2": 1.26, "RPBE": 2.29, "ωB97M-V on a cluster": 1.31}, "agreement": "The slab's 3 methods with dispersion span 0.29 eV, or 21% of r²SCAN+rVV10's value.", "zero_point_term_to_add_eV": {"r²SCAN+rVV10": 0.04}}, {"quantity": "adsorption energy", "definition": "The energy of the path's start less that of the reactants apart. It's negative where the gas binds, before it reacts. Only places near the reacting sites were searched.", "eV": {"r²SCAN+rVV10": -0.73, "HSE06-D3(BJ)": -0.86, "rev-vdW-DF2": -0.71, "RPBE": 0.69, "ωB97M-V on a cluster": -0.86}, "agreement": "The slab's 3 methods with dispersion agree on the sign, and span 0.15 eV, or 21% of r²SCAN+rVV10's value. RPBE, without dispersion, has the opposite sign to r²SCAN+rVV10."}, {"quantity": "reaction energy", "definition": "The energy of the products apart less that of the reactants apart. It's negative where the step releases energy. The surface after was relaxed from this path's end, and may not be in its lowest form.", "eV": {"r²SCAN+rVV10": 0.65, "HSE06-D3(BJ)": 0.23, "rev-vdW-DF2": 0.55, "RPBE": 1.63, "ωB97M-V on a cluster": 0.45}, "agreement": "The slab's 3 methods with dispersion agree on the sign, and span 0.42 eV, or 65% of r²SCAN+rVV10's value. RPBE, without dispersion, has the same sign as r²SCAN+rVV10."}, {"quantity": "reaction energy to the lowest product found", "definition": "The same equation's energy, to the lowest product of a separate search over sites and conformers, which a learned potential proposed and DFT relaxed. No path to that product was calculated. This case's series take this value. Its route or site, before it relaxed: at a SiH bonded to three Si, with that group's own hydrogen. In it Si55 is bonded to Si47, Si42, Si54 and Ti81; Ti81 is bonded to O108, O118, C84, C86, C83, C88, C90 and Si55.", "eV": {"r²SCAN+rVV10": 0.4, "HSE06-D3(BJ)": -0.03, "rev-vdW-DF2": 0.31, "RPBE": 1.54}, "agreement": "The slab's 3 methods with dispersion lie on both sides of zero, and span 0.43 eV, or 108% of r²SCAN+rVV10's value. RPBE, without dispersion, has the same sign as r²SCAN+rVV10."}, {"quantity": "reaction energy before anything leaves", "definition": "The energy of the path's end less that of the reactants apart.", "eV": {"r²SCAN+rVV10": 0.43, "HSE06-D3(BJ)": 0.17, "rev-vdW-DF2": 0.41, "RPBE": 2.29, "ωB97M-V on a cluster": 0.34}, "agreement": "The slab's 3 methods with dispersion agree on the sign, and span 0.26 eV, or 60% of r²SCAN+rVV10's value. RPBE, without dispersion, has the same sign as r²SCAN+rVV10."}, {"quantity": "desorption energy of what leaves", "definition": "The energy of the products apart less that of the path's end. It includes the surface's relaxation afterwards, and no barrier to it was searched for.", "eV": {"r²SCAN+rVV10": 0.23, "HSE06-D3(BJ)": 0.07, "rev-vdW-DF2": 0.14, "RPBE": -0.67, "ωB97M-V on a cluster": 0.11}, "agreement": "The slab's 3 methods with dispersion agree on the sign, and span 0.16 eV, or 70% of r²SCAN+rVV10's value. RPBE, without dispersion, has the opposite sign to r²SCAN+rVV10.", "zero_point_term_to_add_eV": {"r²SCAN+rVV10": -0.06}}], "rate_constants": {"about": "log₁₀ of rates in s⁻¹ over one saddle at one site, by harmonic transition-state theory. Each takes its method's energies, and r²SCAN+rVV10's quantum vibrations of the atoms that the zero-point terms cover, with those under 50 cm⁻¹ raised to that. The spread is that of the methods with dispersion. It isn't the whole error, since tunnelling, other paths, anharmonic motion and the other atoms' entropy are left out. None is given where a barrier is too low for the theory, or from a molecule that the method binds by under 3kT. They haven't been checked against measurements, and aren't rates of growth or etching.", "tables": [{"of": "From the path's start over the saddle. The molecule can desorb instead, so this doesn't rank gases by how readily they react. The products lie above this saddle, so the whole step can be far slower.", "rates": [{"celsius": 100, "log10_per_second": {"r²SCAN+rVV10": -4.6, "HSE06-D3(BJ)": -2.6, "rev-vdW-DF2": -3.7, "RPBE": null, "ωB97M-V on a cluster": -5.7}, "spread_in_decades": 3.1}, {"celsius": 200, "log10_per_second": {"r²SCAN+rVV10": -1.0, "HSE06-D3(BJ)": 0.6, "rev-vdW-DF2": -0.2, "RPBE": null, "ωB97M-V on a cluster": -1.8}, "spread_in_decades": 2.4}, {"celsius": 300, "log10_per_second": {"r²SCAN+rVV10": 1.4, "HSE06-D3(BJ)": 2.7, "rev-vdW-DF2": 2.1, "RPBE": null, "ωB97M-V on a cluster": 0.7}, "spread_in_decades": 2.0}, {"celsius": 400, "log10_per_second": {"r²SCAN+rVV10": 3.1, "HSE06-D3(BJ)": 4.2, "rev-vdW-DF2": 3.6, "RPBE": null, "ωB97M-V on a cluster": 2.5}, "spread_in_decades": 1.7}]}]}, "notes": ["HSE06-D3(BJ)'s exact exchange is on VASP's coarser grid (PRECFOCK = Fast). "], "states": {"about": "All of these are r²SCAN+rVV10's, unless a key names another method. An atom's number is its place in the cell, and a bonded neighbour is any atom within about 1.3 times the sum of the covalent radii, which at a saddle can be a mere contact. Energies count from the surface before the step, with any arriving gas far away. An imaginary wavenumber is from DFT's curvature along a direction that the optimiser's model gave, so its size is roughly a lower limit. Stiff vibrations are the harmonic ones above 1300 cm⁻¹, of the atoms around the reacting bonds alone. A slab's gap and edges are those of the whole thin slab at its k-points, surface states and underside included, so they aren't the material's own. Those points omit Γ, so they can overstate even the slab's gap, and serve only to compare states. Where a molecule has no bound empty level, its LUMO is a state of its box. The dipole is the whole cell's, and is positive where its positive end is on top. Bader's charges are left out where their basins were doubtful, and on a slab with covalent bonds between like atoms, where their signs can mislead. Hirshfeld's are on another scale, and are usually several times smaller. ", "in_order": [{"state": "the surface before the step", "is": "a minimum", "lengths_Å": {"Si55–H79": 1.49}, "stiff_vibrations_per_cm": [2152, 2159], "bonded_neighbours_Å": {"Si55": "H79 1.49, Si47 2.35, Si42 2.36, Si54 2.41", "H79": "Si55 1.49"}, "hirshfeld_charges_e": {"Si55": 0.07, "H79": -0.07}, "gap_eV": {"r²SCAN+rVV10": 1.69, "HSE06-D3(BJ)": 2.12}, "band_edges_from_the_vacuum_eV": {"r²SCAN+rVV10": {"highest_filled": -5.26, "lowest_empty": -3.56}, "HSE06-D3(BJ)": {"highest_filled": -5.5, "lowest_empty": -3.38}}, "dipole_e_Å": 0.04}, {"state": "the arriving gas", "is": "a molecule of TiC₁₃H₂₄O₃", "lengths_Å": {"Ti81–O113": 1.81}, "stiff_vibrations_per_cm": [1461, 1474, 1481, 2967, 3028, 3036], "bonded_neighbours_Å": {"Ti81": "O113 1.81, O108 1.83, O118 1.85, C88 2.36, C86 2.38, C90 2.39, C84 2.39, C83 2.41", "O113": "C112 1.39, Ti81 1.81"}, "hirshfeld_charges_e": {"O113": -0.32}, "homo_lumo_gap_eV": {"r²SCAN+rVV10": 3.83, "HSE06-D3(BJ)": 4.85}}, {"state": "the path's start", "is": "a minimum", "energy_eV": -0.73, "lengths_Å": {"H79–O113": 2.57, "Ti81–Si55": 4.24, "Si55–H79": 1.49, "Ti81–O113": 1.81}, "stiff_vibrations_per_cm": [1446, 1461, 1462, 2200, 2209, 2942, 3004, 3024], "bonded_neighbours_Å": {"Si55": "H79 1.49, Si47 2.35, Si42 2.36, Si54 2.40", "H79": "Si55 1.49", "Ti81": "O113 1.81, O108 1.84, O118 1.85, C86 2.38, C84 2.39, C90 2.39, C88 2.40, C83 2.40", "O113": "C112 1.39, Ti81 1.81"}, "hirshfeld_charges_e": {"Si55": 0.08, "H79": -0.07, "O113": -0.3}, "gap_eV": {"r²SCAN+rVV10": 1.68, "HSE06-D3(BJ)": 2.12}, "dipole_e_Å": 0.24}, {"state": "the saddle", "is": "a saddle", "energy_eV": 0.49, "lengths_Å": {"H79–O113": 1.01, "Ti81–Si55": 3.56, "Si55–H79": 2.19, "Ti81–O113": 2.09}, "angles_deg": {"Si55–H79–O113": 153, "Ti81–O113–H79": 102, "H79–Si55–Ti81": 44, "O113–Ti81–Si55": 61}, "stiff_vibrations_per_cm": [1431, 1461, 1477, 2156, 2883, 3032, 3119, 3138], "bonded_neighbours_Å": {"Si55": "Si42 2.39, Si47 2.39, Si54 2.42", "H79": "O113 1.01", "Ti81": "O108 1.78, O118 1.83, O113 2.09, C84 2.35, C83 2.35, C90 2.37, C86 2.39, C88 2.40", "O113": "H79 1.01, C112 1.44, Ti81 2.09"}, "hirshfeld_charges_e": {"Si55": -0.09, "H79": 0.08, "O113": -0.19}, "gap_eV": {"r²SCAN+rVV10": 1.55, "HSE06-D3(BJ)": 2.03}, "dipole_e_Å": 0.98}, {"state": "the path's end", "is": "a minimum", "energy_eV": 0.43, "lengths_Å": {"H79–O113": 0.97, "Ti81–Si55": 3.03, "Si55–H79": 2.5, "Ti81–O113": 2.2}, "bonded_neighbours_Å": {"Si55": "Si47 2.41, Si54 2.41, Si42 2.42, Ti81 3.03", "H79": "O113 0.97", "Ti81": "O108 1.80, O118 1.86, O113 2.20, C84 2.37, C86 2.38, C83 2.38, C88 2.41, C90 2.41, Si55 3.03", "O113": "H79 0.97, C112 1.43, Ti81 2.20"}, "hirshfeld_charges_e": {"Si55": -0.09, "H79": 0.12, "O113": -0.18}, "gap_eV": {"r²SCAN+rVV10": 1.67, "HSE06-D3(BJ)": 2.1}, "dipole_e_Å": 0.79}, {"state": "the surface after the step", "is": "a minimum", "lengths_Å": {"Ti81–Si55": 2.73}, "stiff_vibrations_per_cm": [2137], "bonded_neighbours_Å": {"Si55": "Si47 2.39, Si42 2.40, Si54 2.43, Ti81 2.73", "Ti81": "O118 1.79, O108 1.79, C83 2.33, C84 2.38, C90 2.39, C88 2.39, C86 2.40, Si55 2.73"}, "hirshfeld_charges_e": {"Si55": -0.1}, "gap_eV": {"r²SCAN+rVV10": 1.68, "HSE06-D3(BJ)": 2.11}, "band_edges_from_the_vacuum_eV": {"r²SCAN+rVV10": {"highest_filled": -4.0, "lowest_empty": -2.32}, "HSE06-D3(BJ)": {"highest_filled": -4.25, "lowest_empty": -2.14}}, "dipole_e_Å": 0.86}, {"state": "the leaving gas", "is": "a molecule of CH₄O", "lengths_Å": {"H79–O113": 0.96}, "stiff_vibrations_per_cm": [1368, 1469, 1486, 1501, 2985, 3039, 3109, 3798], "bonded_neighbours_Å": {"H79": "O113 0.96", "O113": "H79 0.96, C112 1.42"}, "hirshfeld_charges_e": {"H79": 0.16, "O113": -0.24}, "homo_lumo_gap_eV": {"r²SCAN+rVV10": 6.38, "HSE06-D3(BJ)": 7.05}}]}, "structures": {"about": "Positions in Å of the reacting groups and the atoms that hold them, with the vacuum along +z. The slab is periodic in its plane, so two bonded atoms may be printed a cell apart. The minima and saddles are r²SCAN+rVV10's.", "the path's start": "Si42 6.87 9.45 13.71; Si47 9.60 12.15 13.74; Si54 10.37 8.64 14.93; Si55 8.68 10.34 14.93; H79 8.29 10.70 16.32; Ti81 9.53 11.46 18.94; C82 9.11 11.75 22.32; C83 8.55 11.12 21.10; C84 8.90 9.84 20.58; C85 9.88 8.92 21.21; C86 8.11 9.61 19.42; C87 8.12 8.38 18.57; C88 7.26 10.74 19.23; C89 6.19 10.88 18.20; C90 7.55 11.67 20.26; C91 6.90 13.01 20.45; H92 8.48 11.54 23.19; H93 9.19 12.83 22.21; H94 10.11 11.38 22.53; H95 10.86 9.39 21.37; H96 10.05 8.02 20.61; H97 9.52 8.59 22.19; H98 7.93 8.61 17.52; H99 7.35 7.67 18.89; H100 9.08 7.86 18.62; H101 6.29 10.13 17.41; H102 5.20 10.73 18.66; H103 6.18 11.86 17.73; H104 6.41 13.07 21.43; H105 6.15 13.21 19.69; H106 7.63 13.83 20.42; C107 11.72 9.54 18.44; O108 10.71 10.40 18.00; H109 11.33 8.55 18.69; H110 12.22 9.95 19.34; H111 12.47 9.42 17.65; C112 8.21 13.55 17.00; O113 9.03 12.71 17.73; H114 7.63 12.98 16.26; H115 8.81 14.29 16.46; H116 7.50 14.09 17.64; C117 11.79 13.08 19.40; O118 10.75 12.35 20.01; H119 12.36 12.46 18.69; H120 12.48 13.44 20.18; H121 11.40 13.95 18.85", "the saddle": "Si42 6.93 9.49 13.77; Si47 9.56 12.08 13.75; Si54 10.32 8.68 14.94; Si55 8.63 10.39 15.17; H79 8.13 12.10 16.47; Ti81 9.26 11.32 18.55; C82 9.02 11.72 21.89; C83 8.42 11.00 20.73; C84 8.82 9.73 20.23; C85 9.85 8.85 20.85; C86 7.97 9.40 19.14; C87 8.03 8.14 18.34; C88 7.05 10.47 18.96; C89 5.94 10.53 17.97; C90 7.34 11.46 19.94; C91 6.66 12.78 20.09; H92 8.41 11.57 22.79; H93 9.08 12.79 21.70; H94 10.03 11.36 22.11; H95 10.80 9.37 21.03; H96 10.06 7.98 20.24; H97 9.50 8.49 21.83; H98 7.59 8.27 17.35; H99 7.49 7.33 18.83; H100 9.06 7.80 18.18; H101 6.13 9.92 17.09; H102 5.01 10.17 18.43; H103 5.76 11.55 17.62; H104 5.95 12.76 20.93; H105 6.09 13.04 19.19; H106 7.37 13.58 20.29; C107 11.82 9.58 18.30; O108 10.75 10.45 18.09; H109 11.47 8.57 18.52; H110 12.44 9.93 19.14; H111 12.44 9.53 17.40; C112 8.31 14.05 17.11; O113 8.21 12.64 17.31; H114 8.76 14.26 16.13; H115 8.93 14.47 17.90; H116 7.31 14.49 17.14; C117 11.38 13.25 19.30; O118 10.05 12.78 19.32; H119 12.02 12.62 18.68; H120 11.77 13.29 20.32; H121 11.40 14.27 18.88", "the path's end": "Si42 6.94 9.50 13.81; Si47 9.57 12.07 13.78; Si54 10.35 8.64 14.92; Si55 8.69 10.36 15.24; H79 7.84 12.52 16.17; Ti81 9.19 11.22 18.10; C82 9.05 11.89 21.44; C83 8.41 11.11 20.35; C84 8.74 9.79 19.94; C85 9.75 8.92 20.61; C86 7.85 9.41 18.90; C87 7.86 8.10 18.19; C88 6.96 10.50 18.67; C89 5.80 10.54 17.73; C90 7.31 11.54 19.57; C91 6.62 12.86 19.71; H92 8.42 11.90 22.34; H93 9.22 12.93 21.14; H94 10.01 11.46 21.73; H95 10.70 9.43 20.78; H96 9.95 8.01 20.04; H97 9.37 8.61 21.59; H98 7.46 8.19 17.18; H99 7.24 7.36 18.71; H100 8.87 7.69 18.10; H101 5.90 9.82 16.92; H102 4.87 10.31 18.26; H103 5.68 11.53 17.28; H104 5.92 12.84 20.56; H105 6.04 13.11 18.82; H106 7.33 13.67 19.90; C107 11.79 9.47 18.17; O108 10.70 10.28 17.85; H109 11.48 8.46 18.43; H110 12.34 9.90 19.02; H111 12.47 9.41 17.32; C112 8.26 14.22 17.11; O113 8.06 12.80 17.07; H114 8.87 14.54 16.27; H115 8.78 14.45 18.04; H116 7.29 14.72 17.08; C117 11.44 12.89 19.06; O118 10.09 12.71 18.72; H119 12.10 12.35 18.37; H120 11.64 12.55 20.08; H121 11.69 13.96 19.00"}, "notes_on_the_results": {"doubts": ["At the saddle none of the step's own bonds is clearly forming or breaking: each is either well beyond a bond's length or little changed by the unstable mode, in which H79 moves most. So it's either a very loose saddle or that of another motion on the way, such as a group's turning. Values that rest on it are this path's, and a better path may lie lower."]}, "run_times": ["search for the step's paths with the learned potential PET-MAD and D3(BJ) (121 atoms): 6,695 s on 16 vCPUs (AMD EPYC).", "first guesses at the step's saddles with the learned potential PET-MAD and D3(BJ) (121 atoms): 698 s on 16 vCPUs (AMD EPYC).", "searches for saddles and their ends with a learned potential, and not DFT, 3 runs (121 atoms): 44 to 271 s each on one shared H100.", "relaxations with a learned potential, and not DFT, 2 runs (115 to 121 atoms): 18 to 32 s each on one shared H100.", "checks of the proposed structures with the learned potential PET-MAD and D3(BJ), 2 runs (121 atoms): 79 to 346 s each on 8 vCPUs (AMD EPYC, Intel Xeon).", "search for the lowest product with the learned potential PET-MAD and D3(BJ) (121 atoms): 834 s on 16 vCPUs (AMD EPYC).", "single points of a molecule or a capped cluster in HSE06-D3(BJ), ωB97M-V, r²SCAN+rVV10, in a triple-zeta basis, in PySCF, 2 runs (6 to 14 atoms): 21 to 55 s each on 8 vCPUs (AMD EPYC, Intel Xeon).", "single points of a molecule or a capped cluster in HSE06-D3(BJ), ωB97M-V, r²SCAN+rVV10, in a triple-zeta basis, in PySCF (41 atoms): 584 s on 16 vCPUs (Intel Xeon).", "single points of a molecule or a capped cluster in HSE06-D3(BJ), ωB97M-V, r²SCAN+rVV10, in a triple-zeta basis, in PySCF, 4 runs (49 to 55 atoms): 615 to 819 s each on 32 vCPUs (Intel Xeon)."]}